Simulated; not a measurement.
{"series": "Crystals of M(C7H11)(CO)3 (C7H11 is C=C(C)[CH-]C(=C)C)", "what_changes": "the metal M, or the crystal's form", "about": "These values are gathered from the members' own records, and the series may have further members that aren't given here. A pair of members is compared in the methods that have both. The methods disagree on it if two put it in opposite orders, each by more than any stated margin, and it's otherwise too close to tell if one is within that margin. Signs are counted likewise. A percentage is null where the mean size is within the margin. Agreement between methods doesn't show that they're right.", "quantities": [{"quantity": "the static energy of sublimation, in kJ/mol", "methods_and_checks": ["Plane-wave PAW DFT in VASP 6.6.1, at 520 eV, without spin–orbit coupling. rev-vdW-DF2 relaxed the crystal, with its cell and in its starting symmetry unless a mode at Γ proved clearly unstable, and the free molecule. r²SCAN-D4, r²SCAN+rVV10 and, in all but the dearest crystals, PBE0-D4 are single points on those structures. The compound is taken to stay this crystal and to evaporate whole: melting, other crystal forms, the loss of a ligand and decomposition weren't calculated, so a value doesn't show that it can be sublimed. In a check against measurements, rev-vdW-DF2 met our marks for enthalpies and temperatures, but missed our mark for changes between like compounds. They're mostly halides, carbonyls, cyclopentadienyls and β-diketonates, with no amide or alkoxide. Some vibrations, single points and gases' shapes were redone after its first scores. On 69 measured crystals the enthalpy's mean error was 13% in rev-vdW-DF2, 13% in r²SCAN-D4, 19% in r²SCAN+rVV10 and 11% in PBE0-D4, with biases of +8%, +3%, +17% and +3%. Part of that is the measurements', as two of one compound differ by 13% on average, in the 39 that have several. In rev-vdW-DF2 the change between 92 like pairs was off by 14 kJ/mol (81% of its mean size), with the right sign in 40 of the 53 changes of 10 kJ/mol or more. On 29, the kelvins at which a measured pressure is reached were off by 8%, 12%, 8% and 12%, in that order of methods, and the pressures by a mean 1.0, 1.6, 1.0 and 1.7 powers of ten. For the 16 metal-organics, hypothetical packings included, log10 of the calculated pressure over the measured one averaged +1.2, +1.9, +0.1 and +2.4, and 9 M(acac)3's entropies of sublimation were 12 to 20% too high, which r²SCAN+rVV10's high enthalpies offset. Hypothetical packings were off by 24% in 25 enthalpies and 15% in 6 temperatures, in rev-vdW-DF2. The worst temperature, ZrBr4's, was off by -44%."], "members": [{"member": "Mn(C7H11)(CO)3 in P2_1/m, COD 4082505", "rev-vdW-DF2": 90.9, "r²SCAN-D4": 84.0, "r²SCAN+rVV10": 97.5, "PBE0-D4": 77.6}, {"member": "Re(C7H11)(CO)3 in P2_1/m, hypothetical, packed as its analogue in COD 4082505", "rev-vdW-DF2": 97.1, "r²SCAN-D4": 90.9, "r²SCAN+rVV10": 104.8, "PBE0-D4": 88.2}], "agreement": {"margin": 2.0, "all methods": {"on_each_member's_sign": {"agree": 2, "disagree": 0}, "on_each_pair's_order": {"agree": 1, "disagree": 0}}, "r²SCAN-D4 against rev-vdW-DF2": {"on_each_member's_sign": {"agree": 2, "disagree": 0}, "on_each_pair's_order": {"agree": 1, "disagree": 0}, "mean_difference": -6.55, "mean_absolute_difference_as_percent_of_the_mean_size": 7.0, "mean_absolute_difference_in_changes_between_members_as_percent_of_their_mean_size": 11.3}, "r²SCAN+rVV10 against rev-vdW-DF2": {"on_each_member's_sign": {"agree": 2, "disagree": 0}, "on_each_pair's_order": {"agree": 1, "disagree": 0}, "mean_difference": 7.15, "mean_absolute_difference_as_percent_of_the_mean_size": 7.6, "mean_absolute_difference_in_changes_between_members_as_percent_of_their_mean_size": 17.7}, "PBE0-D4 against rev-vdW-DF2": {"on_each_member's_sign": {"agree": 2, "disagree": 0}, "on_each_pair's_order": {"agree": 1, "disagree": 0}, "mean_difference": -11.1, "mean_absolute_difference_as_percent_of_the_mean_size": 11.8, "mean_absolute_difference_in_changes_between_members_as_percent_of_their_mean_size": 71.0}}}, {"quantity": "the temperature at which the crystal's vapour pressure is 133 Pa, in K", "methods_and_checks": ["Plane-wave PAW DFT in VASP 6.6.1, at 520 eV, without spin–orbit coupling. rev-vdW-DF2 relaxed the crystal, with its cell and in its starting symmetry unless a mode at Γ proved clearly unstable, and the free molecule. r²SCAN-D4, r²SCAN+rVV10 and, in all but the dearest crystals, PBE0-D4 are single points on those structures. The compound is taken to stay this crystal and to evaporate whole: melting, other crystal forms, the loss of a ligand and decomposition weren't calculated, so a value doesn't show that it can be sublimed. Every method shares rev-vdW-DF2's harmonic vibrations. The crystal has no thermal expansion or disorder, which overstates the entropy of sublimation and the pressure. The gas is ideal, with one conformer and any mirror image. Above its melting point the real pressure is the liquid's, which is lower. In a check against measurements, rev-vdW-DF2 met our marks for enthalpies and temperatures, but missed our mark for changes between like compounds. They're mostly halides, carbonyls, cyclopentadienyls and β-diketonates, with no amide or alkoxide. Some vibrations, single points and gases' shapes were redone after its first scores. On 69 measured crystals the enthalpy's mean error was 13% in rev-vdW-DF2, 13% in r²SCAN-D4, 19% in r²SCAN+rVV10 and 11% in PBE0-D4, with biases of +8%, +3%, +17% and +3%. Part of that is the measurements', as two of one compound differ by 13% on average, in the 39 that have several. In rev-vdW-DF2 the change between 92 like pairs was off by 14 kJ/mol (81% of its mean size), with the right sign in 40 of the 53 changes of 10 kJ/mol or more. On 29, the kelvins at which a measured pressure is reached were off by 8%, 12%, 8% and 12%, in that order of methods, and the pressures by a mean 1.0, 1.6, 1.0 and 1.7 powers of ten. For the 16 metal-organics, hypothetical packings included, log10 of the calculated pressure over the measured one averaged +1.2, +1.9, +0.1 and +2.4, and 9 M(acac)3's entropies of sublimation were 12 to 20% too high, which r²SCAN+rVV10's high enthalpies offset. Hypothetical packings were off by 24% in 25 enthalpies and 15% in 6 temperatures, in rev-vdW-DF2. The worst temperature, ZrBr4's, was off by -44%."], "members": [{"member": "Mn(C7H11)(CO)3 in P2_1/m, COD 4082505", "rev-vdW-DF2": 331.0, "r²SCAN-D4": 304.0, "r²SCAN+rVV10": 357.0, "PBE0-D4": 280.0}, {"member": "Re(C7H11)(CO)3 in P2_1/m, hypothetical, packed as its analogue in COD 4082505", "rev-vdW-DF2": 351.0, "r²SCAN-D4": 327.0, "r²SCAN+rVV10": 381.0, "PBE0-D4": 317.0}], "agreement": {"margin": 5.0, "all methods": {"on_each_member's_sign": {"agree": 2, "disagree": 0}, "on_each_pair's_order": {"agree": 1, "disagree": 0}}, "r²SCAN-D4 against rev-vdW-DF2": {"on_each_member's_sign": {"agree": 2, "disagree": 0}, "on_each_pair's_order": {"agree": 1, "disagree": 0}, "mean_difference": -25.5, "mean_absolute_difference_as_percent_of_the_mean_size": 7.5, "mean_absolute_difference_in_changes_between_members_as_percent_of_their_mean_size": 15.0}, "r²SCAN+rVV10 against rev-vdW-DF2": {"on_each_member's_sign": {"agree": 2, "disagree": 0}, "on_each_pair's_order": {"agree": 1, "disagree": 0}, "mean_difference": 28.0, "mean_absolute_difference_as_percent_of_the_mean_size": 8.2, "mean_absolute_difference_in_changes_between_members_as_percent_of_their_mean_size": 20.0}, "PBE0-D4 against rev-vdW-DF2": {"on_each_member's_sign": {"agree": 2, "disagree": 0}, "on_each_pair's_order": {"agree": 1, "disagree": 0}, "mean_difference": -42.5, "mean_absolute_difference_as_percent_of_the_mean_size": 12.5, "mean_absolute_difference_in_changes_between_members_as_percent_of_their_mean_size": 85.0}}}]}